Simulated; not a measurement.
{"material": "amorphous Hf₇₇Al₂₃ oxide", "nominal_atomic_percent": {"Al": 7.97, "Hf": 26.69, "O": 65.34}, "how_its_cells_were_made": "The learned potential PET-MAD-S 1.6 cooled 6 melts of about 100 atoms (starting temperature 4200 to 4500 K) at 91 to 98 K/ps, with its pressure corrected to DFT's, to 45% of their starting temperature, and then to 300 K in a few ps. VASP, in r²SCAN+rVV10 without spin, then relaxed each glass's atoms and volume at 0 K. Springs kept the hot anions from pairing. So fast a quench leaves more disorder than a real glass has, and the composition may really crystallise or unmix.", "cell": "Number 6 of 6. One cell's values scatter about the glass's.", "atoms_in_the_cell": {"Al": 8, "Hf": 26, "O": 64}, "structure": {"method": "A learned potential's quench, last relaxed in r²SCAN+rVV10 by our DFT code.", "cubic_cell_side_angstrom": 10.523, "positions_angstrom": {"Al": [[0.73, 7.74, 2.96], [10.45, 7.15, 5.57], [3.09, 7.87, 5.08], [1.85, 2.39, 4.54], [0.75, 10.22, 5.83], [4.99, 4.86, 1.33], [7.58, 5.71, 1.57], [9.55, 2.05, 1.54]], "Hf": [[6.24, 2.1, 1.62], [4.99, 6.81, 8.99], [9.15, 9.18, 7.82], [4.84, 2.17, 8.67], [7.07, 9.77, 5.44], [5.74, 8.15, 2.29], [0.96, 1.65, 8.85], [1.96, 7.43, 8.05], [9.2, 1.4, 4.42], [2.52, 2.75, 1.06], [2.33, 6.05, 0.53], [7.64, 6.27, 7.12], [8.58, 9.05, 2.61], [8.4, 1.67, 7.49], [0.06, 4.26, 6.96], [3.6, 10.03, 10.21], [2.35, 5.16, 3.84], [5.29, 2.04, 4.77], [8.13, 4.32, 4.45], [3.57, 10.5, 6.56], [4.66, 5.03, 6.41], [0.82, 10.22, 1.17], [9.45, 7.26, 10.39], [7.99, 4.03, 9.59], [6.95, 10.03, 10.02], [3.47, 10.19, 3.24]], "O": [[4.35, 10.43, 8.42], [9.25, 2.92, 5.88], [1.25, 3.97, 5.18], [10.27, 8.4, 1.47], [6.83, 5.77, 9.08], [6.68, 3.03, 3.5], [4.33, 9.32, 1.43], [5.88, 6.18, 2.11], [3.6, 6.16, 5.11], [3.47, 5.24, 2.2], [0.65, 1.09, 4.63], [7.89, 0.07, 3.8], [1.47, 3.17, 7.74], [6.67, 4.21, 0.87], [1.78, 4.28, 0.07], [4.2, 8.3, 3.69], [0.51, 1.83, 0.55], [8.08, 2.09, 0.62], [6.94, 2.48, 8.63], [6.97, 8.38, 3.83], [8.95, 5.35, 0.33], [8.39, 5.52, 3.06], [8.72, 4.73, 7.83], [8.85, 9.25, 9.92], [7.86, 7.5, 1.33], [6.68, 4.81, 5.81], [9.73, 0.38, 2.25], [9.89, 0.5, 8.36], [9.07, 7.25, 8.43], [0.38, 8.6, 6.71], [9.88, 8.23, 4.06], [5.15, 10.19, 5.26], [0.78, 6.15, 6.97], [4.29, 5.69, 10.47], [5.65, 6.78, 7.05], [9.36, 10.52, 6.01], [2.99, 1.77, 9.7], [3.31, 6.05, 7.93], [2.29, 9.56, 4.96], [4.17, 3.73, 4.88], [0.88, 6.96, 9.86], [1.45, 7.05, 4.54], [5.85, 8.48, 9.82], [4.76, 4.02, 8.15], [3.24, 1.3, 4.68], [4.51, 3.1, 1.19], [9.65, 2.85, 8.79], [3.25, 8.0, 9.68], [4.66, 1.76, 6.76], [2.01, 3.14, 2.95], [7.0, 9.86, 1.5], [9.37, 2.9, 3.09], [2.62, 0.68, 1.58], [7.39, 10.35, 7.9], [5.12, 1.02, 2.96], [5.52, 0.97, 10.44], [7.96, 8.22, 6.41], [1.54, 10.06, 9.86], [3.26, 8.42, 6.82], [7.19, 1.44, 5.71], [1.82, 9.08, 2.5], [1.7, 0.52, 7.13], [9.23, 5.8, 5.59], [1.2, 6.19, 2.24]]}}, "density": {"method": "The volume that VASP's r²SCAN+rVV10 gave after the learned potential's quench.", "known_error": "It was 4% from the measured density (root mean square) in 45 oxide glasses and dense films.", "g_per_cm3": 8.38}, "thermal_conductivity": {"method": "Calculated by the harmonic theory of Allen and Feldman, in r²SCAN+rVV10 without spin, by our plane-wave PAW DFT code. That relaxed the cell's atoms again at its volume, to 0.003 eV/Å, and found its force constants by perturbation theory, at 500 eV and Γ. They were interpolated to 4×4×4 wavevectors, with the long-ranged forces of the Born charges. A mode's diffusivity sums its couplings to the others by the heat flux, and we gave that sum's delta function a Gaussian's standard deviation of 1.3 meV, which is four spacings of the lower half of the modes. The modes have Bose–Einstein statistics, and the structure is frozen at every temperature. Anharmonicity, the long free paths of sound waves, any electrons' heat and a film's interfaces are left out.", "known_error": "It usually reads low, and it failed its check on films. For about 55 bulk oxide glasses at room temperature, it gave a median 0.8 of the measured value, and 0.65 to 1.1 for eight in ten. About a quarter of those were measured as diffusivities, which we multiplied by our own heat capacities. For 19 oxide and nitride films the median was 0.8 too, but that range was 0.5 to 1.6, and it predicted the changes between one laboratory's films no better than assuming none. In–Zn and In–Ga–Zn oxides read 0.45 to 0.75, and no oxide of Hf or Zr could be checked. Other temperatures are nearly unchecked, and the cold values can be much lower still, as Si₃N₄'s was at 100 K.", "at_300_k_w_per_m_k": 0.852, "along_x_y_and_z_at_300_k_w_per_m_k": [0.827, 0.891, 0.839], "by_temperature_w_per_m_k": {"100 K": 0.391, "150 K": 0.553, "200 K": 0.682, "250 K": 0.78, "300 K": 0.852, "400 K": 0.945, "500 K": 0.998, "600 K": 1.03}}, "dielectric_response": {"method": "Perturbation theory in r²SCAN+rVV10 by our DFT code, on a shifted 2×2×2 mesh, with the ions' part from the harmonic modes at Γ. One soft mode can dominate that part in a cell.", "known_error": "These weren't themselves checked against measurements. In 356 oxide cells both constants were a median 2% above those of a method in VASP, whose static constant erred by about 25% against measured oxides. That one was 1.6 to 1.8 times too high for five of nine films with much La or Zr, and only 0.4 to 0.6 of the four highest measured constants, those of Nb₂O₅, SrTa₂O₆, LaLuO₃ and a bismuth borate.", "electronic_dielectric_constant": 4.08, "static_dielectric_constant": 16.0, "mean_born_charges_e": {"Al": 3.03, "Hf": 4.83, "O": -2.34}}, "run_times": ["r²SCAN+rVV10 relaxation, perturbation theory with a field and Allen–Feldman sums in our DFT code (98 atoms): 735 s on 16 vCPUs (AMD EPYC)."]}